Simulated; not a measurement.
{"formula": "Lu4Zr3O12", "space_group": "P-1", "property": "effective masses", "method": {"name": "r²SCAN without spin–orbit coupling or phonons, as the bare bands' conductivity masses, averaged over each edge's carriers at 300 K", "program": "The DFT code and BoltzTraP2 26.3.1", "known_error": "We have no test on bands as narrow as its holes', whose masses depend strongly on the functional, and whose real carriers often hop as small polarons, while in our tests the electrons' masses of 12 semiconductors were 8% off HSE06's."}, "notes": ["A carrier's mass is the harmonic mean over directions.", "The distance to the next band is the least at one k-point, among the states within 0.1 eV of the edge.", "r²SCAN puts lutetium's filled 4f level too high, so it may form the valence top here or mix into it, where a real crystal's doesn't.", "Coordinates of k are in the reciprocal axes of the conventional cell.", "The remaining notes are on the crystal's structure and ground state.", "The gap in r²SCAN is typically 20 to 30% too narrow, by our tests."], "caution": "Some of these results are doubtful; see the notes after them.", "structure": {"cell": {"a": 6.267, "b": 6.287, "c": 6.432, "alpha": 99.78, "beta": 98.94, "gamma": 99.42}, "sites": [["Lu", "2i", 0.307, 0.1355, 0.6108], ["Lu", "2i", 0.3892, 0.6984, 0.865], ["Zr", "1a", 0, 0, 0], ["Zr", "2i", 0.1498, 0.6048, 0.3257], ["O", "2i", 0.0335, 0.6767, 0.8922], ["O", "2i", 0.0814, 0.9207, 0.3111], ["O", "2i", 0.1736, 0.4278, 0.5738], ["O", "2i", 0.3162, 0.0706, 0.9404], ["O", "2i", 0.4153, 0.5804, 0.1783], ["O", "2i", 0.416, 0.8132, 0.5683]], "relaxed_in": "r²SCAN", "starting_structure": "a calculated one from the Materials Project"}, "values": {"electron_mass_mₑ": 2.0, "electron_masses_by_direction_mₑ": {"at 34° from the normal to the ac plane": 1.3, "at 42° from c": 1.7, "at 18° from a": 6.0}, "electron_density_of_states_mass_mₑ": 2.2, "effective_density_of_conduction_states_at_300_K_per_cm3": 8.4e+19, "conduction_bottom_at": "zone-boundary point k = (0.5, 0, 0)", "distance_to_the_next_conduction_band_eV": 0.32, "hole_mass_mₑ": 6.6, "hole_masses_by_direction_mₑ": {"at 38° from c": 5.0, "at 37° from the normal to the ac plane": 6.1, "at 16° from the normal to the bc plane": 11}, "hole_density_of_states_mass_mₑ": 12, "effective_density_of_valence_states_at_300_K_per_cm3": 1.1e+21, "valence_top_at": "near k = (0.42, 0.13, 0.29)", "distance_to_the_next_valence_band_eV": 0.0}, "ground_state": {"method": "r²SCAN", "program": "dft", "energy_above_hull_meV_per_atom": 0, "magnetic_order": "none"}, "notes_on_the_results": {"notes": ["HSE06 puts the valence top near k = (0.02, 0.46, −0.29), so the holes' masses may differ from these.", "A check of the slopes at some points suggests that the interpolation makes the holes about 10% too heavy."]}, "run_times": {"this_property": ["r²SCAN single point with band energies, 5 runs (19 atoms, 48 k-points): from 15 s (bands at 122 k-points) to 30 s (bands at 320 k-points) on 16 vCPUs (AMD EPYC), summing to 1.8 min.", "r²SCAN single point with band energies (19 atoms, 48 k-points, bands at 1 k-point): 16 s on 4 vCPUs (AMD EPYC).", "BoltzTraP2, band interpolation and Boltzmann transport (19 atoms, 9 bands, 531 irreducible k-points): 14 s on 4 vCPUs (AMD EPYC).", "Together these used 31 vCPU-minutes."]}}